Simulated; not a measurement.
{"formula": "CrCo2Os", "space_group": "Cmcm", "property": "magnetic ground state among collinear orders", "method": {"name": "r²SCAN", "program": "dft", "known_error": "On metals of V to Ni other than oxides and halides in our tests, it told rightly whether a magnet has a net moment or is an antiferromagnet in 82 of 96, made strong magnets' net moments 14% too large on average, and gave moments to 13 of 22 that have no magnetic order. Its competing phases and elements may have used any of our builds. Put on one zero, their energies agreed within 0.13 meV per atom in nine of ten, but about one magnetic run in fifty ended in another state."}, "notes": ["The moments are spins alone, and a site's is that within a sphere whose radius is about 0.4 of its atom's shortest bond.", "The values with spin–orbit coupling rest on a further run, with no atom moved and the spins started along c. All the others leave it out.", "The polarisation is averaged over about 0.1 eV.", "Moments that are too large can reverse the polarisation's sign, as they do in iron.", "r²SCAN puts the magnetic metals Cr, Fe and Co too low in energy beside many of their compounds, so one that has been made can seem unstable, most of all where that element is among its competing phases.", "In our tests r²SCAN made most magnetic metals' net moments too large, a few by over half. A weak moment can be several times too large, and even a large one may not be real."], "caution": "Some of these results are doubtful; see the notes after them.", "structure": {"cell": {"a": 5.165, "b": 8.951, "c": 4.126}, "sites": [["Cr", "4c", 0, 0.1659, 0.25], ["Co", "8g", 0.2513, 0.9206, 0.25], ["Os", "4c", 0, 0.6654, 0.25]], "relaxed_in": "r²SCAN", "starting_structure": "a calculated one from the Open Quantum Materials Database"}, "values": {"magnetic_order": "ferrimagnetic", "kind_of_order_is_decided_in_this_method": true, "net_moment_μB_per_formula_unit": 0.83, "magnetisation_T": 0.2, "site_moments_μB": {"Cr": -2.41, "Co": 1.43, "Os": 0.68}, "spin_polarisation_at_fermi_level_percent": 35, "with_spin_orbit": {"sizes_of_spin_moments_μB": {"Cr": 2.4, "Co": 1.42, "Os": 0.66}, "net_spin_moment_μB_per_formula_unit": 0.79}, "without_it_on_the_same_k_points": {"sizes_of_spin_moments_μB": {"Cr": 2.41, "Co": 1.43, "Os": 0.68}, "net_spin_moment_μB_per_formula_unit": 0.82}, "list_of_orders": [{"order": "the ground state's order (spins opposed in none of the Co–Co pairs at 2.50 Å, all of the Co–Cr pairs at 2.55 Å and all at 2.62 Å)", "energy_meV_per_magnetic_atom": -147}, {"order": "spins opposed in all of the Co–Co pairs at 2.50 Å, 2/3 of the Co–Cr pairs at 2.55 Å and all at 2.62 Å (1.6 μB on Cr)", "energy_meV_per_magnetic_atom": -68}, {"order": "spins opposed in none of the Co–Co pairs at 2.50 Å, all of the Co–Cr pairs at 2.55 Å and none at 2.62 Å (1.6 μB on Cr)", "energy_meV_per_magnetic_atom": -39}, {"order": "parallel spins (0.2 μB on Cr and 0.2 μB on Co)", "energy_meV_per_magnetic_atom": 0}]}, "ground_state": {"method": "r²SCAN", "program": "dft", "energy_above_hull_meV_per_atom": 112}, "notes_on_the_results": {"notes": ["By their coarse meshes of k-points, the list's energies can be several meV off.", "Spins are parallel out to 2.50 Å, and opposed in all of the Co–Cr pairs at 2.55 Å and in none of the Co–Co pairs at 2.57 Å.", "This is the lowest state found from 35 collinear starts. The list's distances and energies, per Cr or Co atom, are from rougher runs with fewer k-points, on one structure close to the final one. With the two compared states relaxed and with the full k-points, this state lies 93 meV per Cr or Co atom below the state without moments. The list leaves out further states, from −38 up."]}}